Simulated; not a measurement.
{"formula": "Zn2Ge3O8", "space_group": "C2/m", "property": "Seebeck coefficient against doping and temperature", "of": {"carriers": "electrons"}, "method": {"name": "Boltzmann equation at a constant relaxation time, on r²SCAN's bands with spin–orbit coupling", "program": "The DFT code and BoltzTraP2 26.3.1", "known_error": "In our only tests with gaps over 1 eV in r²SCAN, on three oxides and TiCoSb, whose gaps reach 2.2 eV, it fell short of all 14 measured coefficients, typically by a third."}, "notes": ["BoltzTraP2 interpolated the bands from 242 k-points that symmetry leaves distinct, and misses further points near the edges by about 1 meV.", "Each mass is that of one parabolic band with as many electrons and the same conductivity or Seebeck coefficient.", "The values without an axis are for grains of all orientations side by side. In so low a symmetry the axes are the conductivity's principal ones, which are found anew at each doping and temperature.", "While one sign of carrier conducts, the coefficient depends on how the relaxation time changes with energy, and not on its length. The second set of values has scattering in proportion to the density of states, which in doped crystals missed measurements by more, nearly always falling short, and sometimes had the wrong sign.", "The highest power factor is sought among the dopings of 10¹⁷ to 10²¹ per cm³ that give the coefficient the carriers' own sign, and leave the Fermi level within 0.5 eV of the gap.", "Doping only moves the Fermi level in the static crystal's bands, which is crude at 10²¹ per cm³. Phonon drag and polarons are left out, and whether the crystal can be so doped or so heated isn't calculated.", "The remaining notes are on the crystal's structure and ground state.", "The gap in r²SCAN is typically 20 to 30% too narrow, by our tests."], "caution": "Some of these results are doubtful; see the notes after them.", "structure": {"cell": {"a": 9.794, "b": 5.693, "c": 4.926, "beta": 101.47}, "sites": [["Zn", "4i", 0.2929, 0, 0.9027], ["Ge", "2a", 0, 0, 0], ["Ge", "4h", 0, 0.2578, 0.5], ["O", "4i", 0.0993, 0, 0.3664], ["O", "4i", 0.3944, 0, 0.6006], ["O", "8j", 0.1137, 0.2261, 0.8645]], "relaxed_in": "r²SCAN", "starting_structure": "a calculated one from the Alexandria database"}, "values": {"net_doping_per_cm3": [1e+18, 1e+19, 1e+20, 1e+21], "seebeck_coefficient_microvolt_per_K": {"300 K": [-336, -153, -42, null], "600 K": [-425, -233, -81, null], "900 K": [-479, -284, -115, null]}, "seebeck_coefficient_with_scattering_by_density_of_states_microvolt_per_K": {"300 K": [-287, -115, -24, null], "600 K": [-376, -187, -50, null], "900 K": [-428, -235, -75, null]}, "seebeck_coefficient_by_axis_microvolt_per_K": {"best conducting": {"300 K": [-336, -154, -42, null], "600 K": [-426, -234, -81, null], "900 K": [-480, -285, -116, null]}, "second": {"300 K": [-335, -153, -42, null], "600 K": [-425, -233, -81, null], "900 K": [-479, -284, -115, null]}, "third": {"300 K": [-335, -153, -42, null], "600 K": [-425, -233, -81, null], "900 K": [-479, -284, -114, null]}}, "conductivity_over_relaxation_time_1e18_per_ohm_m_s": {"300 K": [0.095, 0.94, 8.6, null], "600 K": [0.092, 0.91, 8.5, null], "900 K": [0.089, 0.89, 8.3, null]}, "conductivity_over_relaxation_time_by_axis_1e18_per_ohm_m_s": {"best conducting": {"300 K": [0.1, 1.0, 9.3, null], "600 K": [0.099, 0.98, 9.2, null], "900 K": [0.096, 0.96, 9.0, null]}, "second": {"300 K": [0.1, 0.99, 9.1, null], "600 K": [0.097, 0.96, 9.0, null], "900 K": [0.094, 0.94, 8.8, null]}, "third": {"300 K": [0.083, 0.82, 7.4, null], "600 K": [0.08, 0.79, 7.3, null], "900 K": [0.077, 0.77, 7.2, null]}}, "fermi_level_above_the_conduction_band_bottom_eV": {"300 K": [-0.03, 0.05, 0.25, null], "600 K": [-0.12, 0.01, 0.24, null], "900 K": [-0.24, -0.05, 0.23, null]}, "conductivity_mass_in_electron_masses": {"300 K": [0.3, 0.3, 0.33, null], "600 K": [0.31, 0.31, 0.33, null], "900 K": [0.32, 0.32, 0.34, null]}, "seebeck_mass_in_electron_masses": {"300 K": [0.29, 0.29, 0.3, null], "600 K": [0.29, 0.3, 0.3, null], "900 K": [0.3, 0.3, 0.31, null]}, "highest_power_factor_over_relaxation_time_1e10_W_per_m_K2_s": {"300 K": 2.2, "600 K": 6.2, "900 K": 11}, "doping_at_that_power_factor_per_cm3": {"300 K": 1e+19, "600 K": 4e+19, "900 K": 7e+19}, "seebeck_coefficient_at_that_power_factor_microvolt_per_K": {"300 K": -133, "600 K": -135, "900 K": -134}, "gap_of_these_bands_eV": 2.91}, "ground_state": {"method": "r²SCAN", "program": "dft", "energy_above_hull_meV_per_atom": 34, "magnetic_order": "none"}, "notes_on_the_results": {"notes": ["The bands have a gap of 2.91 eV, against a gap of 2.91 eV without spin–orbit coupling.", "Within 0.3 eV of their bottom, the conduction bands have minima at Γ (one valley).", "A null Seebeck coefficient at one doping is where the Fermi level would lie over 0.5 eV beyond the gap, which wasn't calculated.", "The remaining notes are on the crystal's structure and ground state.", "Another structure of this formula, one from the Materials Project in space group P4_332, lies 28 meV per atom below the crystal."]}, "run_times": {"this_property": ["r²SCAN+SOC single point with band energies, 3 runs (13 atoms, 64 k-points): from 17 s (bands at 42 k-points) to 21 s (bands at 146 k-points) on 16 vCPUs (AMD EPYC), summing to 56 s.", "BoltzTraP2, band interpolation and Boltzmann transport (13 atoms, 7 bands, 242 irreducible k-points): 5 s on 4 vCPUs (AMD EPYC).", "BoltzTraP2, band interpolation and search for valleys (13 atoms, 7 bands, 242 irreducible k-points): 3 s on 4 vCPUs (AMD EPYC).", "Together these used 15 vCPU-minutes."]}}